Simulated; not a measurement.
{"formula": "CsMo2O2(PO4)(P2O7)", "space_group": "P2/c", "property": "band gap and magnetic moments under pressure", "method": {"name": "r²SCAN+U (U = 2.7 eV on Mo), from cells of slightly less and more volume with the shape and atoms relaxed, at 0 K", "program": "dft", "known_error": "In our tests of r²SCAN on nine mostly stiff crystals without moments, the gap's dE/d ln V was on average 1.0 eV from the measured one and its dE/dP 7 meV per GPa, though a soft crystal's error per GPa can be many times that, and those tests say nothing of a magnet's slopes."}, "notes": ["The remaining notes are on the crystal's structure and ground state.", "The gap in r²SCAN+U may be too narrow, but a U on Mo or W can also open a gap in a crystal that is really a metal.", "r²SCAN+U can choose the wrong magnetic order, or give one to a crystal that really has none.", "A U can give moments to a compound with one d electron that really has none, as it does the metal SrVO₃, and VO₂, whose ions really pair."], "caution": "Some of these results are doubtful; see the notes after them.", "values": {"gap_slope_with_pressure_meV_per_GPa": 64.5, "gap_slope_with_log_volume_eV": -1.06, "least_direct_gap_slope_with_log_volume_eV": -0.92, "log_moment_slope_with_log_volume": 0.01, "hydrostatic_bulk_modulus_GPa": 16.4}, "structure": {"cell": {"a": 7.66, "b": 8.481, "c": 9.033, "beta": 101.32}, "sites": [["Cs", "2e", 0, 0.2016, 0.25], ["Mo", "4g", 0.2842, 0.2339, 0.9309], ["P", "2f", 0.5, 0.0462, 0.25], ["P", "4g", 0.3501, 0.4394, 0.6355], ["O", "2f", 0.5, 0.4649, 0.25], ["O", "4g", 0.0784, 0.1601, 0.9146], ["O", "4g", 0.2372, 0.3562, 0.7329], ["O", "4g", 0.2369, 0.4385, 0.0377], ["O", "4g", 0.3735, 0.1513, 0.14], ["O", "4g", 0.384, 0.0516, 0.8342], ["O", "4g", 0.4457, 0.3277, 0.5483]], "relaxed_in": "r²SCAN+U (U = 2.7 eV on Mo)", "starting_structure": "a calculated one from the Materials Project"}, "ground_state": {"method": "r²SCAN+U", "program": "dft", "energy_above_hull_meV_per_atom": 0, "band_gap_eV": 2.59, "magnetic_order": "antiferromagnetic"}, "notes_on_the_results": {"notes": ["With 2% less and more volume (steps of 0.02 in ln V), and the shape and atoms relaxed, in the same magnetic order, the pressure changes by +0.37 and −0.29 GPa, which is a bulk modulus of 16.4 GPa. Each 1% of volume changes a by 0.84%, b by 0.12% and c by −0.02%, and the angles too.", "The r²SCAN+U gap changes by +19 meV when squeezed and by −23 meV when stretched, so dE/d ln V is −1.06 eV and dE/dP is 64.5 meV per GPa.", "The least direct gap changes by +16 meV when squeezed and by −20 meV when stretched, so its dE/d ln V is −0.92 eV and its dE/dP is 55.9 meV per GPa.", "The integral of the spin density's size, which is 0.13 μB per atom, changes by −0.04% when squeezed and by +0.01% when stretched, so d ln m/d ln V is 0.01.", "A slope of under 1 eV in the volume is within the method's error, so even its sign is unsure."]}, "run_times": {"this_property": ["r²SCAN+U relaxation in a fixed cell, 7 runs (38 atoms, 72 k-points, spin-polarised): from 2.3 min (4 steps) to 4.2 min (8 steps) on 16 vCPUs (AMD EPYC), summing to 24 min.", "r²SCAN+U single point with band energies, 3 runs (38 atoms, 72 k-points, bands at 46 k-points, spin-polarised): 1.7 to 1.9 min each on 16 vCPUs (AMD EPYC), summing to 5.3 min.", "Together these used 7.7 vCPU-hours."]}}